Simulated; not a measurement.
{"material": "amorphous SiO₂/largely crystalline HfO₂ with an oxide layer of 50% La and 50% Tm", "family": "dipole layers between amorphous silica and largely crystalline hafnia", "design": {"dopant": "La", "codopant": "Tm", "share": 50}, "added_cations_1e14_per_cm2": {"La": 3.63, "Tm": 3.63}, "method": "Learned potentials made this structure. NEP89 quenched the two films, and PET-MAD relaxed them, and then, with every mass set to 25 u, melted the middle of the stack at 5000 K, held it at 3200 K for 4.5 ps, cooled it to 1400 K in 9 ps and then to 100 K, and relaxed it. r²SCAN in our DFT code at 500 eV (PAW, Γ point, dipole correction) then relaxed it for up to 12 steps, towards 0.12 eV/Å. Atoms tagged 0 stayed where the potentials put them, and those tagged 2 moved as one body. The undoped stacks' and crystalline oxides' values were calculated beforehand in our DFT code, with the same PAW files. A threshold shift is the vacuum step of a blank, which is the same stack with a layer of HfO₂, less this stack's. The learned potential is poor for open 4f shells, so it melted Lu in place of Tm, and only the DFT relaxation tells the two apart. There Tm is trivalent, with its 4f electrons held in the core, so their levels are left out of the gap.", "check_against_measurements": "This method missed its check: for six elements, differences between mean shifts were 0.32 V off, where 0.25 was allowed and predicting no change gives 0.44. That supports a large change's direction, and not its size. The other quantities are unchecked. No measured shift was compared for Tm.", "limits": "There is no silicon channel, gate metal or fixed charge, and the layer was put at the interface by hand. The potentials have no explicit long-range electrostatics. PET-MAD's energies favour large dipoles more than r²SCAN's do, so it probably exaggerates differences between layers. The slab's free faces can set its gap. The melt's height is fixed by an assumed volume for each oxide, which the added thickness mostly repeats.", "note": "This is one small glass. Its step scatters from glass to glass by 0.6 to 1.2 V, depending on the layer, so only the mean of many is a prediction. A state's shares are as our DFT code divides it among the atoms, and another division would give other shares.", "caution": "Some of these results are doubtful; see the notes after them.", "zero_of_the_shifts": "The blank only adds HfO₂ to HfO₂, which should shift nothing, yet its vacuum step lies 0.26 ± 0.05 V from that of the stack with no layer, for an unknown cause. So the zero of these shifts is unsure by about that much, and those from the blank were mostly more negative than the measured ones.", "threshold_shift_of_all_cells_V": {"mean": -0.441, "standard_error": 0.075, "cells": 128, "mean_from_the_stack_with_no_layer": -0.177}, "r2SCAN": {"vacuum_step_hafnia_less_silica_eV": -0.961, "slab_gap_eV": 4.276, "highest_filled_state_shares": {"Si": 0.02, "O": 0.95, "Hf": 0.03, "La": 0.0, "Tm": 0.0}, "lowest_empty_state_shares": {"Si": 0.0, "O": 0.39, "Hf": 0.61, "La": 0.0, "Tm": 0.0}, "threshold_shift_V": -0.871, "largest_force_left_eV_per_angstrom": 0.418, "dopants": {"La": {"effective_coordination_number": 4.98, "oxygen_bond_angstrom": 2.426, "share_of_its_oxygens_on_Si": 0.81, "share_of_its_oxygens_on_Hf": 0.33}, "Tm": {"effective_coordination_number": 6.66, "oxygen_bond_angstrom": 2.287, "share_of_its_oxygens_on_Si": 0.3, "share_of_its_oxygens_on_Hf": 0.87}}, "Si_O_Si_bridges": 38, "oxygens_on_one_Si": 20, "O_O_bonds": 0}, "structure_from_the_learned_potentials": {"cell_angstrom": [10.5, 10.5, 29.0], "elements": "Si O O O O Si O Si O O O O O O O O Si O O O O Si Si O Si Si Si Si O O O O O O O O O Si O O O Si Si O O O Si O Si Si Si Si O O Si O O O O O O O Si Si O O Si Si O Si O O Hf O O O Hf O O Hf O Hf Hf Hf O O O Hf Hf Hf O O O O O O O O O O O Hf O Hf Hf O O O Hf Hf O Hf O Hf O O O O O Hf Hf O O O O O Hf O O O O Hf Hf O Hf O O O O O O O Hf Hf O La Tm O O O La Tm La O O O O O O La Tm O Tm O", "tags": "11111001100110100000000001110111011111111100100110011011011010110000000121211111112121121212121212212222112111111121222221222111221221112222122211111111111111111111", "positions_angstrom": [[2.817, 10.194, 11.18], [5.994, 3.68, 11.137], [6.89, 10.099, 12.314], [1.618, 5.626, 9.783], [4.243, 0.169, 10.439], [8.188, 0.898, 6.838], [1.486, 5.811, 5.189], [6.291, 7.34, 15.102], [9.608, 6.687, 13.731], [5.612, 6.841, 7.185], [10.018, 4.666, 8.448], [8.401, 3.437, 9.988], [6.918, 6.365, 13.94], [2.063, 1.444, 7.809], [8.717, 9.396, 10.39], [3.98, 1.221, 5.86], [5.26, 0.381, 6.431], [0.76, 6.857, 7.504], [5.217, 0.581, 8.031], [10.128, 4.132, 5.942], [8.543, 2.496, 7.164], [6.962, 6.324, 7.984], [1.515, 7.2, 6.098], [6.756, 0.891, 6.026], [4.861, 9.972, 9.14], [1.803, 4.604, 11.058], [9.77, 2.677, 10.537], [3.486, 0.914, 16.336], [9.312, 0.175, 5.864], [2.862, 0.543, 12.554], [8.063, 5.262, 11.81], [3.2, 7.546, 17.948], [3.102, 7.544, 6.312], [9.63, 9.659, 12.834], [4.698, 3.486, 13.363], [3.025, 8.643, 11.512], [6.22, 9.266, 9.712], [8.441, 0.852, 15.775], [1.679, 0.007, 10.044], [10.27, 1.599, 9.387], [6.739, 5.534, 9.423], [4.644, 4.278, 11.935], [1.259, 4.335, 5.902], [4.125, 8.691, 8.446], [1.638, 5.375, 12.465], [7.865, 5.227, 7.118], [2.407, 1.551, 6.178], [7.834, 7.779, 12.097], [8.206, 6.432, 12.937], [0.943, 5.465, 8.325], [9.067, 4.085, 7.197], [7.758, 9.17, 9.134], [4.619, 1.174, 15.235], [0.387, 9.993, 7.728], [8.323, 9.37, 11.994], [0.67, 9.331, 19.865], [1.448, 0.438, 5.483], [9.227, 2.156, 11.984], [7.314, 8.322, 15.851], [7.754, 7.709, 8.417], [0.6, 3.534, 10.878], [8.077, 10.421, 8.183], [7.307, 4.496, 10.579], [9.335, 2.399, 13.614], [0.643, 8.482, 5.545], [5.111, 9.277, 6.106], [0.287, 9.986, 6.105], [4.492, 8.036, 6.99], [2.027, 2.975, 5.445], [0.948, 0.635, 8.729], [1.867, 4.512, 7.405], [8.804, 2.313, 16.475], [8.304, 9.494, 22.273], [0.242, 1.88, 14.152], [4.424, 9.487, 23.759], [5.753, 2.639, 19.844], [10.116, 0.72, 19.74], [5.972, 8.15, 18.45], [0.744, 7.969, 17.575], [1.612, 5.942, 17.661], [8.886, 0.541, 18.296], [4.489, 7.523, 19.663], [0.47, 0.732, 23.37], [1.102, 6.183, 14.158], [7.189, 0.745, 21.99], [8.435, 4.245, 18.183], [5.745, 4.068, 17.693], [5.721, 0.74, 23.383], [2.015, 9.379, 18.36], [3.062, 5.978, 22.279], [2.693, 5.812, 15.573], [1.615, 9.48, 23.797], [3.092, 4.43, 18.029], [4.424, 5.982, 23.76], [3.279, 5.96, 20.184], [1.616, 5.977, 23.797], [0.249, 5.889, 16.032], [6.869, 5.994, 23.811], [1.619, 2.479, 23.796], [8.643, 7.782, 18.04], [4.474, 4.238, 21.795], [0.472, 7.731, 23.374], [4.47, 0.735, 21.798], [0.471, 4.23, 23.373], [1.944, 2.631, 18.336], [1.215, 0.72, 18.274], [4.427, 2.49, 23.752], [0.527, 4.024, 17.684], [9.368, 4.266, 16.242], [9.828, 7.721, 19.683], [6.389, 0.267, 19.184], [4.691, 0.942, 19.763], [2.567, 2.268, 16.323], [9.785, 4.259, 19.67], [9.717, 0.744, 21.786], [3.214, 2.531, 20.014], [9.721, 7.739, 21.79], [4.474, 7.73, 21.801], [9.674, 9.494, 23.744], [5.721, 4.24, 23.385], [8.307, 5.994, 22.278], [3.488, 9.467, 19.945], [7.192, 7.742, 21.993], [6.87, 2.491, 23.805], [6.867, 9.491, 23.802], [5.75, 5.905, 19.715], [4.595, 4.289, 19.552], [1.723, 7.98, 14.419], [1.943, 0.73, 21.982], [9.675, 5.988, 23.752], [0.555, 2.608, 19.827], [8.305, 2.494, 22.274], [3.06, 9.481, 22.28], [8.556, 9.348, 20.139], [7.44, 9.52, 18.066], [9.181, 3.911, 14.214], [9.719, 4.242, 21.789], [1.948, 7.729, 21.989], [7.192, 4.247, 21.994], [1.944, 4.23, 21.984], [8.592, 2.478, 20.152], [9.677, 2.49, 23.746], [5.723, 7.737, 23.388], [3.06, 2.482, 22.275], [3.277, 3.894, 11.088], [0.944, 10.309, 14.008], [7.058, 6.052, 18.014], [7.07, 0.448, 16.576], [5.381, 6.454, 16.132], [5.107, 8.234, 14.328], [5.401, 1.197, 13.128], [3.51, 7.842, 15.719], [5.182, 7.986, 11.924], [8.607, 6.026, 20.158], [0.544, 5.984, 19.367], [2.739, 9.93, 16.224], [9.498, 10.093, 15.735], [4.764, 5.86, 12.025], [3.914, 0.891, 17.915], [4.403, 4.137, 15.819], [9.389, 7.757, 16.02], [8.193, 5.823, 16.187], [7.37, 2.255, 18.362], [8.089, 1.437, 14.225]]}, "structure_after_r2SCAN": {"cell_angstrom": [10.5, 10.5, 29.0], "elements": "Si O O O O Si O Si O O O O O O O O Si O O O O Si Si O Si Si Si Si O O O O O O O O O Si O O O Si Si O O O Si O Si Si Si Si O O Si O O O O O O O Si Si O O Si Si O Si O O Hf O O O Hf O O Hf O Hf Hf Hf O O O Hf Hf Hf O O O O O O O O O O O Hf O Hf Hf O O O Hf Hf O Hf O Hf O O O O O Hf Hf O O O O O Hf O O O O Hf Hf O Hf O O O O O O O Hf Hf O La Tm O O O La Tm La O O O O O O La Tm O Tm O", "tags": "11111001100110100000000001110111011111111100100110011011011010110000000121211111112121121212121212212222112111111121222221222111221221112222122211111111111111111111", "positions_angstrom": [[2.77, 10.003, 11.102], [5.682, 3.392, 10.691], [6.614, 9.446, 12.36], [1.602, 5.523, 9.797], [4.164, 0.118, 10.425], [8.188, 0.898, 6.838], [1.486, 5.811, 5.189], [5.746, 7.11, 14.764], [9.165, 6.29, 13.554], [5.612, 6.841, 7.185], [10.018, 4.666, 8.448], [8.205, 3.367, 9.669], [6.501, 6.38, 13.524], [2.063, 1.444, 7.809], [8.635, 9.388, 10.434], [3.98, 1.221, 5.86], [5.26, 0.381, 6.431], [0.76, 6.857, 7.504], [5.217, 0.581, 8.031], [10.128, 4.132, 5.942], [8.543, 2.496, 7.164], [6.962, 6.324, 7.984], [1.515, 7.2, 6.098], [6.756, 0.891, 6.026], [4.861, 9.972, 9.14], [1.632, 4.378, 10.985], [9.539, 2.613, 10.318], [2.73, 0.652, 16.132], [9.312, 0.175, 5.864], [2.744, 0.063, 12.606], [7.65, 4.789, 11.76], [2.523, 7.214, 17.644], [3.102, 7.544, 6.312], [9.272, 9.013, 12.933], [4.595, 2.902, 13.091], [2.961, 8.412, 11.135], [6.205, 9.259, 9.679], [8.051, 0.556, 15.448], [1.596, -0.001, 10.068], [10.208, 1.578, 9.24], [6.585, 5.516, 9.371], [4.427, 3.774, 11.719], [1.259, 4.335, 5.902], [4.125, 8.691, 8.446], [1.512, 5.08, 12.426], [7.865, 5.227, 7.118], [2.407, 1.551, 6.178], [7.743, 7.313, 11.543], [7.854, 6.119, 12.643], [0.943, 5.465, 8.325], [9.067, 4.085, 7.197], [7.74, 9.173, 9.125], [4.027, 1.094, 15.332], [0.387, 9.993, 7.728], [8.083, 8.909, 11.908], [-0.072, 8.998, 19.606], [1.448, 0.438, 5.483], [8.851, 2.015, 11.654], [6.747, 8.058, 15.585], [7.754, 7.709, 8.417], [0.277, 3.515, 10.808], [8.077, 10.421, 8.183], [7.017, 4.248, 10.357], [9.125, 2.115, 13.263], [0.643, 8.482, 5.545], [5.111, 9.277, 6.106], [0.287, 9.986, 6.105], [4.492, 8.036, 6.99], [2.027, 2.975, 5.445], [0.948, 0.635, 8.729], [1.867, 4.512, 7.405], [8.261, 2.013, 16.189], [7.535, 9.127, 21.924], [0.056, 1.517, 13.565], [3.654, 9.12, 23.411], [5.038, 2.265, 19.536], [9.249, 0.331, 19.377], [5.268, 7.798, 18.084], [0.05, 7.635, 17.374], [1.025, 5.577, 17.531], [8.014, 0.177, 17.884], [3.796, 7.172, 19.32], [-0.3, 0.366, 23.021], [0.615, 5.748, 14.011], [6.42, 0.378, 21.641], [7.747, 3.918, 17.854], [5.082, 3.681, 17.341], [4.952, 0.373, 23.035], [1.258, 9.077, 18.113], [2.292, 5.611, 21.93], [2.155, 5.418, 15.394], [0.845, 9.113, 23.449], [2.412, 3.962, 17.732], [3.654, 5.615, 23.412], [2.517, 5.609, 19.78], [0.847, 5.61, 23.449], [-0.301, 5.578, 15.892], [6.1, 5.627, 23.463], [0.85, 2.112, 23.448], [7.95, 7.482, 17.686], [3.704, 3.87, 21.447], [-0.297, 7.364, 23.026], [3.701, 0.368, 21.449], [-0.298, 3.863, 23.025], [1.188, 2.193, 18.071], [0.302, 0.326, 17.916], [3.658, 2.122, 23.404], [-0.15, 3.687, 17.488], [8.816, 3.981, 15.988], [9.091, 7.387, 19.345], [5.457, -0.013, 18.376], [3.97, 0.596, 19.449], [1.672, 1.866, 15.986], [9.075, 3.895, 19.346], [8.947, 0.378, 21.438], [2.482, 2.164, 19.752], [8.952, 7.372, 21.442], [3.705, 7.363, 21.452], [8.905, 9.127, 23.396], [4.951, 3.873, 23.037], [7.538, 5.626, 21.93], [2.772, 9.11, 19.635], [6.423, 7.375, 21.644], [6.1, 2.124, 23.457], [6.097, 9.124, 23.454], [5.011, 5.538, 19.335], [3.877, 3.911, 19.224], [1.159, 7.572, 14.271], [1.174, 0.363, 21.633], [8.906, 5.621, 23.403], [-0.208, 2.195, 19.545], [7.536, 2.127, 21.926], [2.29, 9.114, 21.932], [7.807, 9.05, 19.808], [6.678, 9.17, 17.489], [9.084, 3.575, 13.998], [8.949, 3.875, 21.441], [1.178, 7.362, 21.64], [6.422, 3.88, 21.646], [1.174, 3.863, 21.635], [7.819, 2.092, 19.781], [8.908, 2.123, 23.398], [4.953, 7.37, 23.039], [2.29, 2.115, 21.927], [2.985, 3.469, 10.954], [0.636, 9.945, 13.794], [6.406, 5.716, 17.663], [6.513, 0.123, 15.817], [4.87, 6.119, 15.723], [4.563, 8.034, 14.06], [5.261, 0.537, 13.457], [2.97, 7.47, 15.475], [4.948, 7.477, 11.587], [7.844, 5.687, 19.796], [-0.194, 5.643, 19.123], [2.192, 9.601, 15.931], [9.087, 9.803, 15.535], [4.466, 5.361, 11.959], [2.855, 0.644, 17.773], [3.79, 3.705, 15.453], [8.9, 7.472, 15.697], [7.606, 5.501, 15.827], [6.606, 1.972, 17.974], [7.9, 1.142, 13.864]]}, "notes_on_the_results": {"known_limit": "Where our DFT code holds a lanthanide's 4f shell in the core, it uses pslibrary's PAW files with an added f projector. That projector was set by agreement with VASP, so a repeat in VASP isn't wholly independent. "}, "run_times": ["melt and quench of 2 cells with the learned potential PET-MAD, 64 runs (164 atoms): 2,121 to 5,505 s each on 4 vCPUs (AMD EPYC, Intel Xeon).", "r²SCAN relaxation in our DFT code, 128 runs (164 atoms): 119 to 1,366 s each on 16 vCPUs (AMD EPYC, Intel Xeon).", "HSE06 single point in our DFT code, 4 runs (164 atoms): 464 to 1,400 s each on 16 vCPUs (AMD EPYC, Intel Xeon)."]}